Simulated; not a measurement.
{"formula": "Sr3Cu4Ga4", "space_group": "Immm", "property": "optical response and colour of a metal", "method": {"name": "r²SCAN", "program": "dft", "known_error": "In our tests on 21 metals, its reflectance near 633 nm missed the measured one by 4 percentage points in the median, but by 19 to 28 in copper, TiN and AuAl₂, and in an earlier test by 38 in VN."}, "notes": ["The spectrum is that of independent particles, without local fields or spin–orbit coupling. The free electrons' damping isn't calculated, but taken as 0.1 eV. The transitions between bands are smeared by 0.1 eV, and their lifetimes, which would smooth peaks and dips, are left out.", "A reflectance is a flat surface's at normal incidence, and the colour is that of its mirror reflection in daylight. They and ε are means over polarisations. The film is free-standing and has that mean ε, and the sunlight is AM1.5G. The sphere is far smaller than the wavelength, and a value for a range is a mean over photon energy.", "r²SCAN puts the filled d bands of Cu too high, so any transitions from them begin too low, in a true metal by some tenths of an eV.", "The lowest plasmon is taken as the first energy at which ε₁ rises through zero with an ε₂ under 2, or under 5 if that zero is sharp. The strongest peak of energy loss can lie far higher. Over 8 eV ε₁ often grazes zero, so the plasmon can be many eV wide, and another zero could have counted. Its energy hasn't been tested against measurement."], "values": {"unscreened_plasma_energy_of_free_electrons_eV": 4.24, "least_unscreened_plasma_energy_over_polarisations_eV": 2.85, "polarisation_of_plasmon_and_onset": "along b", "lowest_plasmon_eV": 11.97, "interband_onset_eV": null, "reflectance_percent": {"450 nm": 57, "550 nm": 65, "633 nm": 65, "650 nm": 65}, "permittivity_at_633_nm": {"ε1": -11, "ε2": 10}, "interband_ε2": {"0.5 eV": 65, "0.75 eV": 44, "1 eV": 41, "1.25 eV": 29, "1.5 eV": 20, "2 eV": 9.7, "3 eV": 4.6, "5 eV": 4.5}, "plasmonic_quality_−ε1/ε2_at_633_nm": 1.0, "colour_CIELAB": {"L*": 85, "a*": -3, "b*": 7, "C*": 7}, "sunlight_absorbed_by_an_opaque_piece_percent": 32, "daylight_through_a_10_nm_film_percent": 40, "width_of_hyperbolic_range_eV": 0.0, "absorption_of_a_small_sphere_in_water_um2_per_um3": {"400 to 700 nm": 35, "700 to 1350 nm": 5.9}, "mean_interband_ε2_from_800_to_2500_nm": 37}, "structure": {"cell": {"a": 4.36, "b": 4.382, "c": 24.812}, "sites": [["Sr", "2a", 0, 0, 0], ["Sr", "4j", 0.5, 0, 0.1509], ["Cu", "4i", 0, 0, 0.2484], ["Cu", "4j", 0.5, 0, 0.3986], ["Ga", "4i", 0, 0, 0.4475], ["Ga", "4j", 0.5, 0, 0.2964]], "relaxed_in": "r²SCAN", "starting_structure": "a calculated one from the Alexandria database"}, "ground_state": {"method": "r²SCAN", "program": "dft", "energy_above_hull_meV_per_atom": 55, "magnetic_order": "none"}, "notes_on_the_results": {"notes": ["The free electrons' plasma energy is 4.24 eV (4.6 along a, 5.0 along b and 2.9 along c). The plasmon is given for light polarised along b, where the crystal conducts best. That polarisation's ε₁ first rises through zero at 5.35 eV, but with an ε₂ of 3.9 that is too damped to count as a plasmon. With such a loss a zero counts only if its width is under a fifth of its energy, and this one's width is more than that energy. The lowest zero that is sharp, or has little loss, is the plasmon at 11.97 eV.", "Up to 8 eV, the mean ε₂ of the transitions between bands has a local peak of 6.7 at 4.2 eV. For light polarised along b, the ε₂ of the transitions between bands is already over 1 at 0.3 eV, the lowest energy that is looked at, so no onset is given. A clear window, in which it stays under 1 just above the plasmon, is looked for only where the plasmon lies under 5 eV.", "At 633 nm, by axis, ε is −11 + 12i along a, −0.41 + 9.8i along b and −20 + 9.2i along c. Depending on the polarisation, it reflects 69% along a, 43% along b and 84% along c, a contrast of 41 points.", "Between 0.5 and 5 eV, a small sphere of it in water absorbs with its most prominent peak at 2.98 eV, where its cross-section for each volume is 72 μm² per μm³ and ε is −2.9 + 3.3i for the polarisation that absorbs most. By 5 eV that cross-section has risen further, to 100. The sphere's plasmon needs ε₁ near −3.5 and a small ε₂.", "From 3.44 eV to 4.26 eV, ε₁ is negative for one polarisation and positive for another, and that is the widest of several such stretches. But to count as hyperbolic it has to be larger in size than ε₂ in both, and no such range is 0.05 eV wide. Within that stretch it comes nearest at 4.04 eV, where ε is −1.2 + 6.8i along a, −0.78 + 6.1i along b and 1.4 + 5.9i along c.", "The remaining notes are on the crystal's structure and ground state.", "The crystal's relaxation began in space group C2/m with 11 atoms in the primitive cell, and ended within 0.03 Å of the higher symmetry of space group Immm."]}, "run_times": {"this_property": ["r²SCAN single point with independent-particle optics (11 atoms, 240 k-points, 166 bands, k·p interpolation between the k-points): 80 s on 16 vCPUs (AMD EPYC)."]}}